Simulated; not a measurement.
{"formula": "U3Ni3Sb4", "space_group": "I-43d", "property": "refractive index and optical absorption", "method": {"name": "r²SCAN by independent particles, moved to HSE06's gap, without excitons, local fields, phonons or spin–orbit coupling", "program": "dft"}, "notes": ["Coordinates of k are in the reciprocal axes of the conventional cell.", "The remaining notes are on the crystal's structure and ground state.", "A partly filled 5f shell has several states in r²SCAN, and a calculation can end in one that is up to 0.1 eV per atom above the lowest, with another gap and another ranking of the magnetic orders.", "The ground state's moments on uranium are the spins alone, without the orbital moments that spin–orbit coupling brings. The real moments on uranium, and their order, may be quite different, or they may vanish.", "The ground state's band edges weren't searched for again with spin–orbit coupling, so its gap with that may be too wide. The ground state's two gaps alone don't show whether spin–orbit coupling has inverted the bands.", "r²SCAN can choose the wrong magnetic order, or give one to a crystal that really has none."], "caution": "Some of these results are doubtful; see the notes after them.", "structure": {"cell": {"a": 9.433}, "sites": [["U", "12a", 0.375, 0, 0.25], ["Ni", "12b", 0.875, 0, 0.25], ["Sb", "16c", 0.0809, 0.0809, 0.0809]], "relaxed_in": "r²SCAN", "starting_structure": "a calculated one from the Materials Project"}, "values": {"refractive_index_at_589_nm": null, "onset_of_direct_absorption_at_1_per_μm_eV": null}, "ground_state": {"method": "r²SCAN", "program": "dft", "energy_above_hull_meV_per_atom": 0, "magnetic_order": "ferromagnetic", "kind_of_order_is_decided_in_this_method": false}, "notes_on_the_results": {"notes": ["The unshifted direct gap is under 0.15 eV. The dipoles grow as one over that gap, and a shift doesn't shrink them, so the absorption near the edge can be far too high. So none of the figures in these notes is given as a value.", "Optical spectrum by independent particles, in the DFT code with r²SCAN, without excitons, local fields, phonons or spin–orbit coupling. Every transition is moved up by 1.03 eV, which makes the least direct gap 1.15 eV, as in HSE06. The band gap in HSE06 is 0.95 eV, and without phonons nothing is absorbed between the two.", "The transition across r²SCAN's least direct gap, at a point near k = (0.12, 0.12, 0.01), is weak: its Kane energy 2|p|²/m is 0.05 eV, as a mean over polarisations. The first one at that point whose mean Kane energy is 1 eV or more lies 1.10 eV higher.", "Averaged over polarisations, absorption reaches 1 per μm (10⁴ cm⁻¹) at 1.15 eV, which is 0.21 eV above the band gap of 0.95 eV, and 10 per μm at 1.34 eV. At 589 nm (2.10 eV) it is 33 per μm.", "The polarisations' onsets lie close together: their spread, from where one reaches 1 per μm to where all do, is 0.05 eV.", "Up to 8 eV, the mean ε₂ has a peak of 24 at 2.5 eV.", "With the ions held, the mean permittivity is 20.57 in the static limit, for a long-wave index of 4.54 and a birefringence of 0.170. At 589 nm the mean refractive index is 5.22, with a birefringence of 0.310. That photon's energy lies above the direct gap, so the index there is the real part of a complex one, and can change fast with the wavelength. The mean index doesn't rise from 656 nm to 486, where it is 4.97 and 4.48, so it has no Abbe number.", "Sunlight (AM1.5G) offers 51.1 mA/cm² above the band gap of 0.95 eV, of which a film 500 nm thick on a mirror, with no reflection at its front, absorbs 42.2 by direct transitions. With only the radiative loss of a perfect absorber with that gap, the film's efficiency would be 25.4%.", "The shift exceeds the gap that it corrects, so the strength of the absorption near the edge is uncertain. In a magnet one shift for all transitions is crude, and those within an ion's own shell, which colour many such crystals, are missing. Its magnetic order, with its orbitals, has less symmetry than the given structure, and so adds to any difference between polarisations. Domains, or warmth, would average that part out. With uranium, spin–orbit coupling could lower the edge by as much as 1.2 eV. If p, d or f levels of uranium and Sb form a band edge, spin–orbit coupling mixes them, which can brighten a weak or forbidden transition, though not one that parity forbids. r²SCAN misplaces the f levels of uranium, so the transitions from or to them are unreliable.", "The order of its spins splits polarisations that the given structure makes alike, so the spread of the onsets is unsure, and the birefringence may owe something to that order.", "The remaining notes are on the crystal's structure and ground state.", "The magnetic order is undecided, since the lowest states are too close to rank with confidence.", "A distortion to a lower symmetry strains the crystal by up to 0.4% and shifts atoms by up to 0.02 Å, which is averaged out in the structure that is given.", "Without spin–orbit coupling, a narrow gap in r²SCAN of a compound of Sb, Te, Hg or Tl can be too wide as well as too narrow."], "on_the_method": {"known_error": "Our tests don't cover a spectrum that fails its checks."}}, "run_times": {"this_property": ["HSE06 single point with band energies, 2 runs (20 atoms, 3×3×3 k-mesh, bands at 1 k-point, spin-polarised): 52 to 74 min each on 32 vCPUs.", "PBEsol+U single point, 2 runs (20 atoms, 2×2×2 k-mesh, spin-polarised): 50 s to 11 min each on 4 vCPUs (AMD EPYC).", "PBEsol+U search for the lowest filling of the orbitals (20 atoms, 2×2×2 k-mesh, spin-polarised, light settings): 24 min on 4 vCPUs (AMD EPYC).", "r²SCAN single point with independent-particle optics, with its SCF unconverged, 4 runs (20 atoms, 105 k-points, spin-polarised): from 7.2 min to 19 min (both of those: 1 k-point for the optics, 127 empty bands) on 16 vCPUs (AMD EPYC), summing to 51 min.", "r²SCAN single point with independent-particle optics, 2 runs (20 atoms, 105 k-points, spin-polarised): 18 min (1 k-point for the optics, 127 empty bands) and 76 min (182 empty bands) on 32 vCPUs.", "Together these used 134 vCPU-hours."]}}